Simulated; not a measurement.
{"formula": "SrZnBi2", "space_group": "I4/mmm", "property": "phonon-limited electrical resistivity", "method": {"name": "An attempt at harmonic phonons and their coupling to the electrons by linear response in r²SCAN, without spin–orbit coupling", "program": "dft", "known_error": "In our tests, several metals that have been made had an imaginary phonon in PBEsol, and of the 48 that didn't, three had one in r²SCAN."}, "notes": ["The second relaxation and the linear response have no dispersion forces."], "structure": {"cell": {"a": 4.539, "c": 22.73}, "sites": [["Sr", "4e", 0, 0, 0.1188], ["Zn", "4d", 0, 0.5, 0.25], ["Bi", "4c", 0, 0.5, 0], ["Bi", "4e", 0, 0, 0.3258]], "relaxed_in": "r²SCAN+rVV10", "starting_structure": "a calculated one from the Materials Project"}, "values": {"resistivity_300K_microohm_cm": null}, "ground_state": {"method": "r²SCAN+rVV10", "program": "dft", "energy_above_hull_meV_per_atom": 18, "magnetic_order": "none"}, "notes_on_the_results": {"notes": ["No value is given. In r²SCAN it has an imaginary harmonic phonon, of 3.3i meV at Γ. The crystal may distort, or be held by its atoms' own motion, or the functional may be wrong. A mode this small can also come from too few k-points. Over the two modes of that frequency, Bi has 97% of the atoms' mean square displacement. That displacement is 100% in the plane of a and b. Of the mean square motion between Bi and its nearest neighbours (Bi and Zn), 50% is along the bonds and the rest across them. For the linear response, the crystal was first relaxed again in r²SCAN, where its volume is 2.5% larger. Spin–orbit coupling is left out, which may matter with Bi.", "The remaining notes are on the crystal's structure and ground state.", "Spin–orbit coupling takes the ground state's density of states at the Fermi level from 0.16 to 0.19 per eV per atom."]}, "run_times": {"this_property": ["r²SCAN single point, 2 runs (8 atoms): 5 s (49 k-points) and 17 s (512 k-points) on 4 vCPUs (AMD EPYC).", "r²SCAN relaxation (8 atoms, 243 k-points, 5 steps): 10 s on 16 vCPUs (AMD EPYC).", "r²SCAN DFPT electron–phonon coupling with its ground state, Boltzmann resistivity and Eliashberg equations, stopped early after an imaginary phonon (8 atoms, 72 k-points, 9-point q-mesh): 2.1 min on 16 vCPUs (AMD EPYC).", "Together these used 38 vCPU-minutes."]}}